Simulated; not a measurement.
{"formula": "Li2Tl2Se3S", "space_group": "C2", "property": "electric field gradients and quadrupole couplings", "method": {"name": "r²SCAN+rVV10", "program": "dft", "known_error": "In our tests on 74 crystals, 83 quadrupole couplings of various elements lay typically 10% from the measured ones, and within 25% four times in five, though small ones can be far off."}, "notes": ["The gradients are for atoms at rest. Vzz is the tensor's principal value of largest size. A coupling is the size of eQVzz/h, for the isotope's tabulated quadrupole moment Q (Stone, IAEA, INDC(NDS)-0833, 2021). A site's number counts its element's sites in the structure's order.", "Spin–orbit coupling is left out, which can move the gradients at and beside Tl. In our tests it moved some heavy elements' by next to nothing, and Bi's in Bi₂Se₃ by over half.", "We haven't compared a gradient at Tl with measurement, so the known error doesn't cover it.", "The remaining notes are on the crystal's structure and ground state.", "The gap in r²SCAN+rVV10 is typically 20 to 30% too narrow, by our tests."], "values": {"sites": {"Li": {"Vzz_1e21_V_per_m2": -0.055, "asymmetry": 0.07, "Vzz_axis": "towards a neighbouring S", "isotope": "7Li", "quadrupole_coupling_size_MHz": 0.053, "highest_NQR_line_MHz": 0.026}, "Tl": {"Vzz_1e21_V_per_m2": -1.85, "asymmetry": 0.25}, "Se1": {"Vzz_1e21_V_per_m2": -29.7, "asymmetry": 0.53}, "Se2": {"Vzz_1e21_V_per_m2": -30.0, "asymmetry": 0.53}, "S": {"Vzz_1e21_V_per_m2": -12.3, "asymmetry": 0.72, "isotope": "33S", "quadrupole_coupling_size_MHz": 20.7, "highest_NQR_line_MHz": 11.2}}}, "structure": {"cell": {"a": 13.206, "b": 5.95, "c": 5.856, "beta": 116.01}, "sites": [["Li", "4c", 0.1175, 0, 0.8524], ["Tl", "4c", 0.1254, 0.4847, 0.3775], ["Se", "2a", 0, 0.7581, 0], ["Se", "4c", 0.2499, 0.7366, 0.7774], ["S", "2b", 0, 0.231, 0.5]], "relaxed_in": "r²SCAN+rVV10", "starting_structure": "a calculated one from the Open Quantum Materials Database"}, "ground_state": {"method": "r²SCAN+rVV10", "program": "dft", "energy_above_hull_meV_per_atom": 26, "magnetic_order": "none"}, "notes_on_the_results": {"notes": ["Among the atoms of Li, Vzz lies along 2 different directions."]}, "run_times": {"this_property": ["r²SCAN+rVV10 single point with electric field gradients (8 atoms, 200 k-points): 48 s on 4 vCPUs (Intel Xeon)."]}}